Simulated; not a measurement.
{"formula": "NdRhSi2", "space_group": "Cmcm", "property": "phonon-limited electrical resistivity", "method": {"name": "Harmonic phonons and their coupling to the electrons by linear response in r²SCAN, without spin–orbit coupling, and then the Boltzmann equation, whose result our own script scales to the converged plasma energy", "program": "our DFT code", "known_error": "In our tests it gave 0.35 to 1.6 times the measured resistivities of 37 compounds, and typically 0.85 times, but no crystal in those tests has 4f moments."}, "notes": ["The mesh of phonons stands for a supercell 13 Å wide. The electrons' smearing of 0.4 eV, with which the phonons were calculated, can hide a weak charge-density wave. For the sums over the Fermi surface, the phonons and their coupling were interpolated onto a much denser mesh.", "The resistivity that is given without an axis is the inverse of the conductivity's mean over directions, the mean free path is a mean too, and the plasma energy a root mean square.", "The 4f moments of Nd, which would scatter the carriers too, are left out.", "In our tests on 20 superconductors, λ in r²SCAN was typically 1.5 times the value inferred from experiment.", "The remaining notes are on the crystal's structure and ground state.", "Nd is calculated as trivalent, with its 4f electrons held in the core, so their moment and levels are left out. Its PAW file is pslibrary's, regenerated with an added f projector that was set by agreement with VASP."], "caution": "Some of these results are doubtful; see the notes after them.", "values": {"resistivity_300K_microohm_cm": 32, "resistivity_by_axis_300K_microohm_cm": {"a": 28, "b": 90, "c": 21}, "resistivity_rise_300K_percent_per_K": 0.37, "resistivity_77K_microohm_cm": 5.1, "resistivity_of_8nm_wire_along_best_of_three_axes_300K_microohm_cm": 29, "current_weighted_mean_free_path_300K_nm": 4.5, "drude_lifetime_300K_fs": 6.4, "electronic_thermal_conductivity_by_wiedemann_franz_300K_W_per_m_K": 23, "plasma_energy_eV": 4.9, "plasma_energy_by_axis_eV": {"a": 5.3, "b": 3.0, "c": 6.0}, "root_mean_square_fermi_speed_1e6_m_per_s": 0.64, "states_of_both_spins_at_fermi_level_per_eV_per_atom": 0.42, "electron_phonon_coupling_lambda": 0.68, "transport_electron_phonon_coupling": 0.68, "phonon_energy_below_which_half_of_the_transport_coupling_lies_meV": 14, "phonon_energy_below_which_half_of_the_resistivity_at_77K_lies_meV": 11}, "structure": {"cell": {"a": 4.26, "b": 16.739, "c": 4.175}, "sites": [["Nd", "4c", 0, 0.1052, 0.25], ["Rh", "4c", 0, 0.3198, 0.25], ["Si", "4c", 0, 0.4602, 0.25], ["Si", "4c", 0, 0.7505, 0.25]], "relaxed_in": "r²SCAN", "starting_structure": "a calculated one from the Materials Project"}, "ground_state": {"method": "r²SCAN", "program": "our DFT code", "energy_above_hull_meV_per_atom": 6, "magnetic_order_without_4f_moments": "none"}, "notes_on_the_results": {"notes": ["The density of states is averaged over much less than 0.1 eV, and a mean over that range differs from it.", "In μΩ cm, the resistivity is 1207 times the transport coupling, λ_tr, over the square of the plasma energy in eV, times 0.95 for how fully 300 K excites the phonons, and times 0.99 for the rest: the current favours the states that scatter least, and the bands change within kT of the Fermi level. The rise with temperature and the value at 77 K are by Ziman's formula, which at 77 K lay 10 to 80% above the full Boltzmann equation in our tests.", "The wire is a square one along c, the best of three directions at right angles, whose walls scatter every electron diffusely. Wires in other directions may differ: in our two tests on cubic metals, they gave up to 7% more in NiAl, and about twice as much in ReO₃.", "The mean free path isn't scaled to the converged plasma energy, and its convergence with the mesh for the Fermi surface wasn't checked. With an eighth of the points on the mesh for the Fermi surface, the resistivity comes out within 1%, and the wire's differs by under 1%. The full mesh's density of states is within 3% of the converged one. The phonons' own mesh wasn't refined. The phonons were calculated directly at none of the wavevectors that would double the primitive cell, so an instability there could be missed."]}, "run_times": {"this_property": ["Our DFT code, r²SCAN single point, 2 runs (8 atoms): 14 s (64 k-points) and 22 s (576 k-points) on 4 vCPUs (Intel Xeon).", "Our DFT code, r²SCAN relaxation, 2 runs (8 atoms, 4 steps): 7 s (280 k-points) and 10 s (576 k-points) on 16 vCPUs (AMD EPYC).", "Our DFT code, r²SCAN DFPT electron–phonon coupling with its ground state, Boltzmann resistivity and Eliashberg equations (8 atoms, 405 k-points, 15-point q-mesh, 7,680-point fine k- and q-mesh): 20 min on 60 vCPUs (Intel Xeon).", "Together these used 20 vCPU-hours."]}}